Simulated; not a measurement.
{"formula": "LiFeP", "space_group": "P4/nmm", "property": "magnetic ground state among collinear orders", "method": {"name": "r²SCAN", "program": "dft", "known_error": "On metals of V to Ni other than oxides and halides in our tests, it told rightly whether a magnet has a net moment or is an antiferromagnet in 82 of 96, made strong magnets' net moments 14% too large on average, and gave moments to 13 of 22 that have no magnetic order. Its competing phases and elements may have used one too. Put on one zero, their energies agreed within 0.13 meV per atom in nine of ten, but about one magnetic run in fifty ended in another state."}, "notes": ["The moments are spins alone, and a site's is that within a sphere whose radius is about 0.4 of its atom's shortest bond.", "In square sheets of Fe in tetrahedra, r²SCAN gives moments that are too large, and often a gap. Real crystals with such sheets are mostly metals, with smaller moments or, as in FeSe and LiFeAs, no magnetic order.", "r²SCAN can give a metal moments that are too large, or that the real one lacks, and can choose the wrong order."], "caution": "Some of these results are doubtful; see the notes after them.", "values": {"magnetic_order": "antiferromagnetic", "kind_of_order_is_decided_in_this_method": true, "net_moment_μB_per_formula_unit": 0.0, "site_moments_μB": {"Fe": [2.37, -2.37]}, "list_of_orders": [{"order": "the ground state's order (spins opposed in half of the Fe–Fe pairs at 2.64 Å, all at 3.73 Å and all at 6.03 Å)", "energy_meV_per_magnetic_atom": -279}, {"order": "spins opposed in half of the Fe–Fe pairs at 2.64 Å, all at 3.73 Å and none at 6.03 Å", "energy_meV_per_magnetic_atom": -277}, {"order": "spins opposed in half of the Fe–Fe pairs at 2.64 Å, half at 3.73 Å and none at 6.03 Å", "energy_meV_per_magnetic_atom": -161}, {"order": "spins opposed in all of the Fe–Fe pairs at 2.64 Å, none at 3.73 Å and none at 6.03 Å", "energy_meV_per_magnetic_atom": -139}, {"order": "parallel spins", "energy_meV_per_magnetic_atom": 0}]}, "structure": {"origin_choice": 2, "cell": {"a": 3.733, "c": 6.026}, "sites": [["Li", "2c", 0.25, 0.25, 0.349], ["Fe", "2a", 0.75, 0.25, 0], ["P", "2c", 0.25, 0.25, 0.7783]], "relaxed_in": "r²SCAN", "starting_structure": "a calculated one from the Materials Project"}, "measured": ["Measurements find no magnetic order, down to 4.2 K, by Mössbauer spectroscopy, on a powder (Błachowski et al., arXiv:1005.0494, 2010)."], "ground_state": {"method": "r²SCAN", "program": "dft", "energy_above_hull_meV_per_atom": 0}, "notes_on_the_results": {"notes": ["By their coarse meshes of k-points, the list's energies can be several meV off.", "Learned potentials relaxed some other structures of this formula and put them higher, and DFT didn't calculate them, so one may still be lower.", "Spins are opposed in half of the Fe–Fe pairs at 2.64 Å and in all at 3.73 Å. The spins form alternating (111) layers, 2.4 Å apart.", "This is the lowest state found from 23 collinear starts. The list's distances and energies, per Fe, are from rougher runs with fewer k-points, on one structure close to the final one. With the two compared states relaxed and with the full k-points, this state lies 168 meV per Fe below parallel spins. The list leaves out further states, from −129 up.", "In its magnetic order, a distortion strains the crystal by up to 1.5%, which is averaged out in the structure that is given."]}}